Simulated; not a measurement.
{"formula": "AcBiOSe2", "space_group": "P4/nmm", "property": "electric field gradients and quadrupole couplings", "method": {"name": "r²SCAN+rVV10", "program": "dft", "known_error": "In our tests on 74 crystals, 83 quadrupole couplings of various elements lay typically 10% from the measured ones, and within 25% four times in five, though small ones can be far off."}, "notes": ["The gradients are for atoms at rest. Vzz is the tensor's principal value of largest size. A coupling is the size of eQVzz/h, for the isotope's tabulated quadrupole moment Q (Stone, IAEA, INDC(NDS)-0833, 2021, and for Bi arXiv:2503.19488). A site's number counts its element's sites in the structure's order. The gradients are calculated with harder PAW data than usual, which can change the gradients at elements other than Bi by about a tenth.", "Spin–orbit coupling is left out, which can move the gradients at and beside Bi. In our tests it moved some heavy elements' by next to nothing, and Bi's in Bi₂Se₃ by over half.", "The remaining notes are on the crystal's structure and ground state.", "The ground state's two gaps alone don't show whether spin–orbit coupling has inverted the bands.", "Without spin–orbit coupling, the gap in r²SCAN+rVV10 of a compound of Pb, Bi or Po can be far wider than the real one, as it is in PbTe and Bi₂Te₃.", "With spin–orbit coupling a gap in r²SCAN+rVV10 is usually too narrow, unless the bands are inverted, so it needn't be nearer the real one than the gap without."], "structure": {"origin_choice": 2, "cell": {"a": 4.199, "c": 14.741}, "sites": [["Bi", "2c", 0.25, 0.25, 0.3719], ["Ac", "2c", 0.25, 0.25, 0.912], ["O", "2a", 0.75, 0.25, 0], ["Se", "2c", 0.25, 0.25, 0.1942], ["Se", "2c", 0.25, 0.25, 0.6032]], "relaxed_in": "r²SCAN+rVV10", "starting_structure": "a calculated one from the Alexandria database"}, "values": {"sites": {"Bi": {"Vzz_1e21_V_per_m2": -50.3, "asymmetry": 0.0, "Vzz_axis": "along c (towards a neighbouring Se)", "isotope": "209Bi", "quadrupole_coupling_size_MHz": 513, "highest_NQR_line_MHz": 85.5}, "Ac": {"Vzz_1e21_V_per_m2": 23.9, "asymmetry": 0.0}, "O": {"Vzz_1e21_V_per_m2": 0.85, "asymmetry": 0.0, "isotope": "17O", "quadrupole_coupling_size_MHz": 0.527, "highest_NQR_line_MHz": 0.158}, "Se1": {"Vzz_1e21_V_per_m2": 26.0, "asymmetry": 0.0}, "Se2": {"Vzz_1e21_V_per_m2": -27.2, "asymmetry": 0.0}}}, "ground_state": {"method": "r²SCAN+rVV10", "program": "dft", "energy_above_hull_meV_per_atom": 0, "magnetic_order": "none"}, "notes_on_the_results": {"notes": ["By Löwdin's projections, Bi's p orbital along the axis of Vzz holds 0.84 electrons, and the two across it 0.74 each on average. These counts move charge from anions to cations, so they compare only between sites with like neighbours, and to about 0.03 electron. In our tests an imbalance of under 0.2 electron followed the gradient poorly."]}, "run_times": {"this_property": ["r²SCAN+rVV10 single point with electric field gradients (10 atoms, 243 k-points, 800 eV cutoff): 73 s on 4 vCPUs (Intel Xeon).", "r²SCAN+rVV10 single point (10 atoms, 243 k-points): 50 s on 4 vCPUs (Intel Xeon).", "Together these used 8.2 vCPU-minutes."]}}